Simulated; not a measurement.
{"formula": "Hf7Zr3", "space_group": "Immm", "property": "relaxed structure and formation energy", "method": {"name": "r²SCAN", "program": "dft", "known_error": "On alloys and other crystals with few anions or none in our tests, it missed measured formation enthalpies by 0.05 eV per atom and volumes by 1.5% on average. Its competing phases and elements may have used any of our builds. Put on one zero, their energies agreed within 0.13 meV per atom in nine of ten, but about one magnetic run in fifty ended in another state."}, "notes": ["A learned potential took the relaxation's first steps, and DFT finished it. No distortion of lower symmetry was looked for, except any that an order of spins or orbitals brings, so the crystal may be unstable against one.", "The values with spin–orbit coupling rest on a further run, with no atom moved. All the others leave it out.", "The hull is built from a list of measured and predicted phases of these elements, in the same method. Most of those were relaxed by a learned potential and then loosely by DFT, which in a few left the potential's cell as it was.", "In our tests the cohesive energies of 22 transition metals missed by 0.4 eV per atom on average, and a compound carries its elements' errors in proportion.", "The states at the Fermi level are averaged over about 0.1 eV.", "A label such as Hf1 counts that element's sites, in the structure's order.", "The formation energy is relative to hcp Hf and ω-Zr (lower in r²SCAN than its usual form).", "Our list of phases has no other structure of this formula, so none was compared."], "structure": {"cell": {"a": 4.881, "b": 6.224, "c": 14.801}, "sites": [["Hf", "2a", 0, 0, 0], ["Hf", "4j", 0.5, 0, 0.2989], ["Hf", "8l", 0, 0.2505, 0.3957], ["Zr", "2d", 0.5, 0, 0.5], ["Zr", "4i", 0, 0, 0.2014]], "relaxed_in": "r²SCAN", "before_relaxation": {"source": "a calculated one from the Alexandria database", "space_group": "Immm", "cell": {"a": 4.88, "b": 6.239, "c": 14.813}, "sites": [["Hf", "2a", 0, 0, 0], ["Hf", "4j", 0.5, 0, 0.2995], ["Hf", "8l", 0, 0.25, 0.3956], ["Zr", "2d", 0.5, 0, 0.5], ["Zr", "4i", 0, 0, 0.2004]]}}, "values": {"formation_energy_eV_per_atom": 0.053, "energy_above_hull_meV_per_atom": 66, "cohesive_energy_eV_per_atom": 6.11, "band_gap_eV": 0.0, "states_at_fermi_level_per_eV_per_atom": 1.05, "unenhanced_sommerfeld_coefficient_mJ_per_K2_per_mol_of_atoms": 2.47, "density_g_per_cm3": 11.25, "volume_Å3_per_atom": 22.48, "magnetic_order": "none", "formation_energy_with_spin_orbit_eV_per_atom": 0.051, "band_gap_with_spin_orbit_eV": 0.0, "states_at_fermi_level_with_spin_orbit_per_eV_per_atom": 1.06, "dimensions_of_bonding": 3, "is_polar": false, "nearest_neighbours_Å": {"Hf–Zr": 2.84, "Hf–Hf": 3.09}, "neighbours": {"Hf1": "4 Zr (2 at 2.98 and 2 at 3.11 Å) and 8 Hf at 3.28 Å [cuboctahedron]", "Hf2": "5 Zr (2 at 2.84, 1 at 2.98 and 2 at 3.11 Å) and 6 Hf (4 at 3.23 and 2 at 3.27 Å)", "Hf3": "8 Hf at 3.09 to 3.28 Å and 5 Zr (2 at 3.23, 1 at 3.27 and 2 at 3.28 Å)", "Zr1": "12 Hf (2 at 2.98, 2 at 3.11 and 8 at 3.28 Å) [cuboctahedron]", "Zr2": "11 Hf at 2.84 to 3.27 Å"}, "lowest_mixture_of_other_formulas": [{"formula": "Hf", "share_of_atoms": 0.55}, {"formula": "HfZr2", "space_group": "P6/mmm", "share_of_atoms": 0.45, "formation_energy_eV_per_atom": -0.03, "structure_is_from": "OQMD"}], "energy_above_that_mixture_meV_per_atom": 66}, "notes_on_the_results": {"notes": ["No lower state came from starting with parallel or opposed spins."]}, "run_times": {"relaxation_and_ground_state": ["The learned potential PET-MAD, first guess at the structure, which DFT may not use (10 atoms): 11 s on 4 vCPUs (AMD EPYC).", "r²SCAN single point, 16 runs (10 atoms): from 30 s (144 k-points, light settings) to 75 s (384 k-points) on 4 vCPUs (Intel Xeon), summing to 14 min.", "r²SCAN single point, 4 runs (spin-polarised, light settings): from 21 s (10 atoms, 144 k-points) to 43 s (20 atoms, 72 k-points) on 16 vCPUs (Intel Xeon), summing to 2.2 min.", "r²SCAN relaxation (10 atoms, 200 k-points, 5 steps): 18 s on 16 vCPUs (Intel Xeon).", "r²SCAN single point with band energies (10 atoms, 200 k-points, bands at 220 k-points): 22 s on 16 vCPUs (Intel Xeon).", "r²SCAN single point with density of states (10 atoms, 100 k-points, 800-point k-mesh for the density of states): 20 s on 16 vCPUs (Intel Xeon).", "r²SCAN+SOC single point with density of states (10 atoms, 100 k-points, 800-point k-mesh for the density of states): 64 s on 16 vCPUs (Intel Xeon).", "Together these used 2.1 vCPU-hours."]}}